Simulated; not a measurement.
{"defect": "interstitial In", "place": "6.0 Å into the amorphous HfO₂ from interface 1, amorphous InGaZn₄O₇ under amorphous HfO₂", "stack": "amorphous HfO₂ on amorphous InGaZn₄O₇", "series": ["interstitial In in a stack of amorphous HfO₂ on amorphous InGaZn₄O₇, by its depth at interface 1, amorphous InGaZn₄O₇ under amorphous HfO₂"], "model": "The clean cell has 263 atoms and is 11.0 × 11.0 Å in the plane. It repeats 14 Å of amorphous InGaZn₄O₇ and 12 Å of amorphous HfO₂, with no vacuum. The periodic stack has 14 Å of amorphous InGaZn₄O₇ and 12 Å of amorphous HfO₂, with two abrupt interfaces and no hydrogen. Both glasses were melted and quenched together, with walls to keep their cations from mixing, on the learned potential NEP89, and then annealed on the learned potential PET-MAD, while a restraint kept the layers from polarising along the normal. This one was chosen from 10 that r²SCAN relaxed, by their energies, gaps, built-in fields and odd coordinations. r²SCAN aged it by keeping whichever of 560 local disturbances lowered it, and relaxed its atoms and its period at a fixed area. It is one model of many possible local structures.", "method": "Plane-wave PAW DFT in our DFT code, with waves that fade out about a cutoff of 510 eV and end at 561, the one k-point (¼, ¼, ¼) and 0.01 eV of Gaussian smearing. The meta-GGA r²SCAN and the screened hybrid HSE06 each relaxed all the atoms, at a fixed lattice. The learned potential PET-MAD, which knows no charge, relaxed 76 starts near this site and proposed 18 forms. Rough neutral single points, and then the relaxed states' orbitals, suggested which charges could be stable with the Fermi level between about -0.1 and 4.1 eV on HSE06's scale below. No charge past ±4 was tried, nor past ±2 in a cell that differs from the clean one only by an O atom or an added H. r²SCAN relaxed the likeliest forms, and some that were built by rule, with the charge +3, +2, +1 or 0. In each charge that it held, it also relaxed any new form among the lowest two that another learned potential found from those forms and 32 or more distortions. That search had two rounds, whose starts and forms are counted together, repeats included. The second had more and other distortions, and handed up to twice as many forms to r²SCAN. HSE06 relaxed the lowest of them and further starts, with the charge +3, +2 or +1. Each charge's lowest state was then solved again, in every functional, with a free spin and a search for lower electronic states. A charge counts only if it stays at the defect. Its periodic images are removed by this study's own solution of Komsa and Pasquarello's model, with a Gaussian charge and a fitted dipole between layers of calculated permittivity, lined up at the far atoms. As a check, HSE06 relaxed each state again in a cell of twice the area, without that search. A layer's band edges are calculated apart, in the same functional on a k-mesh, and lined up by the potential at its inner atoms. They are the bulk material's, and lack a thin layer's confinement, though a monolayer's are those of the lone sheet. A crystal's have r²SCAN's shift from spin–orbit coupling, which nothing else has, and a glass's lie in the tails of its bands. No energy has vibrations or temperature.", "known_errors": "Against 10 measured levels of dangling bonds at Si and SiC under SiO₂, HSE06 was 0.58 eV off on average (28% of the gap). That failed our check, as it did no better between like cases than predicting no change. On Si its +1/0 levels were on average 0.31 eV too low (28%), and its 0/−1 levels 0.13 eV too high (12%). On SiC those of a C adatom over a second-layer C, which may not be the measured centre, were 2.01 eV too high (62%). Against 46 measured levels of main-group defects in bulk crystals, placed in the middle of such stacks' channels, HSE06 gave a value for 43, and was 0.13 eV off on average (7% of the gap). That missed our marks, but beat predicting no change between like cases. Against 24 measured levels of transition metals placed likewise, HSE06 was 0.18 eV off on average (13% of the gap). That passed our check. Against 9 measured levels in insulators, which are less surely assigned, HSE06 gave a value for 7, and was 0.54 eV off on average (8% of the insulator's calculated gap), mostly too low. That missed our marks, but beat predicting no change between like cases. Against 36 measured valence offsets at insulators, HSE06 was 0.73 eV off on average (36% of their size), mostly too low. That missed our marks, but beat predicting no change between like cases. HSE06's isotropic hyperfine couplings were a median of 22% from 9 measured ones. That missed our marks, but beat predicting no change between like cases. A 4×4 k-mesh moved r²SCAN's formation energies of seven defects by up to 0.03 eV (about 1%) in a stack on Si that is 12 Å wide, and a Si vacancy's by 0.18 eV (about 5%) in one of 11 Å. The search for forms had one round unless the method says two, and it can miss a lower one, above all in a glass. After one round, a harder search put some charge over 0.1 eV lower in r²SCAN in 18 of 70 random defects, by 0.55 eV on average (19% of those formation energies) and up to 1.3. After two, a third round did so in 8 of 50 others, by 0.47 eV on average (23% of those formation energies) and up to 1.0. A state with fewer than two unpaired electrons had our DFT code's light search for lower electronic states, and its standard one lowered none of 180 such states. In 139 defects, VASP's r²SCAN levels on the same structures differed by 0.02 eV on average (0.8% of the first layer's HSE06 gap).", "notes": ["In HSE06's charge +2 the atoms that have moved or rebonded reach nearly or right across the cell, so that form may need its own periodic images. A cell of twice the area gave no check of it.", "The defect may have further levels in its own layer's wider gap, since a charge whose orbital lies in the bands of amorphous InGaZn₄O₇ can't be kept on it here.", "In HSE06 the valence band of amorphous HfO₂ reaches into the gap of amorphous InGaZn₄O₇, to 0.12 eV, so a level or a Fermi level under that lies in that band.", "At a level outside the gap of amorphous InGaZn₄O₇, one of the two charges would in time give its carrier to those bands. It stays at the defect here, since this thin cell's gap is wider or its own atoms hold it.", "In the cell of twice the area, the stack rearranged far from the defect in charge +3, so that gives no check."], "conventions": "Edges, levels and orbitals count from each functional's own valence edge of amorphous InGaZn₄O₇, where that layer comes nearest to the defect. A formation energy has the Fermi level there, and exchanges atoms with tetragonal In. A solid element has its r²SCAN structure, a dense k-mesh, and no spin unless it's Cr, Mn, Fe, Co or Ni. A hybrid's energy for a metal is a doubtful zero, as the program often warned there of an unstable state, and its search lowered Co and Ni by 0.1 to 0.3 eV an atom. Atoms keep their numbers in the clean stack. The near atoms' places count from the defect's centre, with z across the layers. Each is at its periodic image nearest that, so a bond may cross the cell's edge. An IAO charge is an atom's charge in our DFT code's intrinsic atomic orbitals. A distortion includes any shift of whole layers against each other, which so small a cell can exaggerate.", "band_edges_eV": {"HSE06": {"amorphous InGaZn₄O₇": {"valence": 0.0, "conduction": 2.47}, "amorphous HfO₂": {"valence": 0.12, "conduction": 5.68}}, "HISS": {"amorphous InGaZn₄O₇": {"valence": 0.0, "conduction": 3.4}, "amorphous HfO₂": {"valence": 0.15, "conduction": 6.51}}, "TASK": {"amorphous InGaZn₄O₇": {"valence": 0.0, "conduction": 2.25}, "amorphous HfO₂": {"valence": -0.05, "conduction": 5.27}}, "r²SCAN": {"amorphous InGaZn₄O₇": {"valence": 0.0, "conduction": 1.32}, "amorphous HfO₂": {"valence": 0.01, "conduction": 4.45}}}, "lowest held charges as the Fermi level rises through the gap of amorphous InGaZn₄O₇": {"HSE06": ["+3"], "HISS": ["+3"], "TASK": ["+3"], "r²SCAN": ["+3"]}, "charge_transition_levels": [{"charges": "+3/+2", "eV": {"HSE06": 3.99, "HISS": 4.64, "TASK": 3.53}, "against amorphous InGaZn₄O₇": {"over the conduction edge": ["HSE06", "HISS", "TASK"]}, "in_HSE06": {"both_charges_can_be_the_lowest": false, "note": "The two charges differ in their bonds, so the distortion and any relaxation energy include that rebonding, which may have a barrier.", "from the edges of amorphous InGaZn₄O₇, eV": {"over_valence": 3.99, "under_conduction": -1.52}, "from the edges of amorphous HfO₂, eV": {"over_valence": 3.87, "under_conduction": 1.69}, "at the fixed atoms of charge +2": {"vertical_level_eV": 2.62, "relaxation_energy_eV": 1.37}}}, {"charges": "+3/+1", "eV": {"HSE06": 3.67, "HISS": 4.33, "TASK": 3.06, "r²SCAN": 2.79}, "against amorphous InGaZn₄O₇": {"over the conduction edge": ["HSE06", "HISS", "TASK", "r²SCAN"]}, "in_HSE06": {"both_charges_can_be_the_lowest": true, "note": "The two charges differ in their bonds, so the distortion and any relaxation energy include that rebonding, which may have a barrier.", "from the edges of amorphous InGaZn₄O₇, eV": {"over_valence": 3.67, "under_conduction": -1.2}, "from the edges of amorphous HfO₂, eV": {"over_valence": 3.55, "under_conduction": 2.01}}}, {"charges": "+2/+1", "eV": {"HSE06": 3.35, "HISS": 4.01, "TASK": 2.58}, "against amorphous InGaZn₄O₇": {"over the conduction edge": ["HSE06", "HISS", "TASK"]}, "in_HSE06": {"both_charges_can_be_the_lowest": false, "note": "The two charges differ in their bonds, so the distortion and any relaxation energy include that rebonding, which may have a barrier.", "from the edges of amorphous InGaZn₄O₇, eV": {"over_valence": 3.35, "under_conduction": -0.87}, "from the edges of amorphous HfO₂, eV": {"over_valence": 3.22, "under_conduction": 2.33}, "at the fixed atoms of charge +1": {"vertical_level_eV": 1.74, "relaxation_energy_eV": 1.61}}}], "U = E(q+1) + E(q−1) − 2E(q), in eV, by q": {"+2": {"HSE06": -0.65, "HISS": -0.62, "TASK": -0.95}}, "charge_states": [{"charge": "+3", "formation_energy_eV": {"HSE06": -7.68, "HISS": -9.56, "r²SCAN": -5.44}, "in_HSE06": {"net_spin_moment_mu_B": 0, "atoms": [{"atom": "In264", "bonds_angstrom": {"O262": 2.027, "O227": 2.085, "O113": 2.103, "O239": 2.258, "O96": 2.351, "O115": 2.463}, "iao_charge": 1.11}, {"atom": "O75", "bonds_angstrom": {"Hf171": 2.039, "Hf163": 2.119, "Hf159": 2.126}, "bond_angles_degrees": [105.8, 108.8, 120.4], "iao_charge": -0.77, "iao_charge_in_the_clean_stack": -0.8}, {"atom": "Hf165", "bonds_angstrom": {"O119": 1.965, "O112": 2.006, "O227": 2.123, "O96": 2.154, "O114": 2.166, "O82": 2.184}, "iao_charge": 1.56, "iao_charge_in_the_clean_stack": 1.54}, {"atom": "Hf149", "bonds_angstrom": {"O187": 1.945, "O219": 1.995, "O135": 1.998, "O114": 2.112, "O96": 2.147}, "iao_charge": 1.55, "iao_charge_in_the_clean_stack": 1.6}, {"atom": "O262", "bonds_angstrom": {"In264": 2.027, "Hf172": 2.082, "Hf170": 2.089}, "bond_angles_degrees": [98.1, 109.3, 124.3], "iao_charge": -0.78, "iao_charge_in_the_clean_stack": -0.8}, {"atom": "Hf160", "bonds_angstrom": {"O120": 2.019, "O133": 2.063, "O206": 2.063, "O214": 2.077, "O141": 2.121, "O114": 2.201}, "iao_charge": 1.51, "iao_charge_in_the_clean_stack": 1.52}, {"atom": "O227", "bonds_angstrom": {"Hf177": 2.079, "In264": 2.085, "Hf165": 2.123}, "bond_angles_degrees": [99.1, 105.3, 154.9], "iao_charge": -0.8, "iao_charge_in_the_clean_stack": -0.78}], "new_bonds_angstrom": {"O96–In264": 2.35, "O113–In264": 2.1, "O115–In264": 2.46, "O141–Hf177": 2.72, "Hf179–O198": 2.61, "O227–In264": 2.09, "O239–In264": 2.26, "O262–In264": 2.03}, "broken_bonds_angstrom": {"O75–Hf165": 3.08, "Hf149–O262": 3.08, "Hf160–O227": 3.04}, "largest_move_of_a_host_atom_angstrom": {"within 5 Å": 0.6, "beyond": 0.33}, "included_correction_for_periodic_images_eV": 0.28, "near_atoms_angstrom": {"In264": [-0.27, 0.0, -0.19], "O227": [-0.94, 0.61, 1.69], "O262": [0.92, 0.45, -1.77], "O113": [-0.93, -1.78, 0.71], "O115": [1.75, -1.38, 0.11], "O96": [-0.96, 2.23, -0.5], "O187": [2.08, 1.31, 0.53], "O239": [-1.75, -0.79, -1.7], "Hf177": [-0.27, -1.0, 2.82], "Hf149": [0.99, 2.87, 0.13], "Hf172": [2.9, 0.01, -1.28], "O250": [0.48, -2.37, -2.06], "Hf157": [0.42, -3.22, -0.04], "Hf170": [-0.18, -0.53, -3.25], "Hf163": [-2.69, -2.04, -0.28], "Hf165": [-2.07, 2.37, 1.34], "O206": [1.45, 0.46, 3.09], "O75": [-3.35, -0.39, 0.87], "O114": [-0.07, 2.93, 1.96], "O219": [2.09, 3.58, -1.37], "Hf160": [0.5, 2.1, 3.92], "O82": [-4.03, 2.4, 0.36], "O119": [-3.12, 2.09, 2.97], "O141": [-1.1, 0.88, 4.6], "Hf171": [-3.99, -0.65, 2.79], "O135": [1.64, 4.52, 1.06], "Hf159": [-4.92, 0.51, -0.26], "O112": [-2.06, 4.36, 1.62], "O133": [2.19, 3.21, 3.5], "O214": [-0.63, 3.82, 4.24], "O120": [1.49, 1.97, 5.67]}}}, {"charge": "+2", "formation_energy_eV": {"HSE06": -3.69, "HISS": -4.93}, "in_HSE06": {"net_spin_moment_mu_B": 1, "atoms": [{"atom": "In264", "bonds_angstrom": {"O113": 2.13, "O262": 2.14, "O239": 2.294, "O227": 2.333, "O96": 2.437}, "iao_charge": 0.77}, {"atom": "O69", "bonds_angstrom": {"Hf153": 2.024, "Hf144": 2.026, "Zn54": 2.042}, "bond_angles_degrees": [99.2, 123.9, 132.3], "iao_charge": -0.87, "iao_charge_in_the_clean_stack": -0.86}, {"atom": "Hf147", "bonds_angstrom": {"O255": 2.042, "O94": 2.098, "O242": 2.109, "O224": 2.138, "O99": 2.141, "O202": 2.213, "O229": 2.351}, "iao_charge": 1.49, "iao_charge_in_the_clean_stack": 1.51}, {"atom": "O70", "bonds_angstrom": {"Hf177": 2.001, "Hf151": 2.161, "Hf157": 2.476}, "bond_angles_degrees": [104.5, 108.1, 139.4], "iao_charge": -0.81, "iao_charge_in_the_clean_stack": -0.83}, {"atom": "Hf153", "bonds_angstrom": {"O69": 2.024, "O115": 2.059, "O194": 2.078, "O184": 2.089, "O200": 2.129, "O94": 2.478, "O224": 2.49}, "iao_charge": 1.56, "iao_charge_in_the_clean_stack": 1.52}, {"atom": "O75", "bonds_angstrom": {"Hf171": 2.004, "Hf159": 2.088, "Hf163": 2.12}, "bond_angles_degrees": [107.2, 110.2, 124.9], "iao_charge": -0.75, "iao_charge_in_the_clean_stack": -0.8}, {"atom": "Hf165", "bonds_angstrom": {"O119": 1.993, "O227": 2.02, "O112": 2.035, "O82": 2.134, "O96": 2.137, "O114": 2.184}, "iao_charge": 1.52, "iao_charge_in_the_clean_stack": 1.54}, {"atom": "O119", "bonds_angstrom": {"Hf165": 1.993, "Hf152": 2.053, "Hf180": 2.079}, "bond_angles_degrees": [97.8, 120.6, 141.4], "iao_charge": -0.73, "iao_charge_in_the_clean_stack": -0.77}], "new_bonds_angstrom": {"O94–Hf153": 2.48, "O96–In264": 2.44, "O113–In264": 2.13, "O133–Hf144": 2.33, "O141–Hf177": 2.81, "Hf158–O200": 2.82, "Hf179–O198": 2.78, "O227–In264": 2.33, "O239–In264": 2.29, "O262–In264": 2.14}, "broken_bonds_angstrom": {"O69–Hf147": 2.91, "O70–Hf153": 3.08, "O75–Hf165": 3.22, "O119–Hf171": 3.19, "Hf144–O200": 3.33, "Hf149–O262": 2.98, "Hf160–O227": 3.01}, "largest_move_of_a_host_atom_angstrom": {"within 5 Å": 0.6, "beyond": 0.51}, "hirshfeld_spins": {"In264": 0.35, "Hf149": 0.11, "O227": 0.1, "O262": 0.09}, "hyperfine_couplings_MHz": [{"atom": "In264", "isotope": "In-115", "isotropic": 8390.8, "principal_values": [8320.8, 8331.6, 8520.0]}, {"atom": "O227", "isotope": "O-17", "isotropic": -68.9, "principal_values": [-102.1, -52.5, -52.1]}, {"atom": "O262", "isotope": "O-17", "isotropic": -70.0, "principal_values": [-98.6, -55.7, -55.6]}, {"atom": "O96", "isotope": "O-17", "isotropic": -55.3, "principal_values": [-72.0, -47.1, -46.9]}], "localised_orbitals": [{"eV": 3.01, "spin": "up", "filling": 1.0, "share_on_the_near_atoms": 0.87, "largest_shares": {"In264": 0.33, "O227": 0.1, "O262": 0.09, "Hf149": 0.08}}, {"eV": 4.53, "spin": "down", "filling": 0.0, "share_on_the_near_atoms": 0.72, "largest_shares": {"In264": 0.27, "O227": 0.08, "O262": 0.07, "Hf149": 0.06}}], "included_correction_for_periodic_images_eV": 0.08, "near_atoms_angstrom": {"In264": [-0.24, 0.08, -0.12], "O113": [-0.89, -1.76, 0.72], "O262": [1.02, 0.48, -1.81], "O227": [-1.28, 0.62, 1.9], "O115": [1.97, -1.43, 0.01], "O239": [-1.69, -0.76, -1.69], "O96": [-1.05, 2.35, -0.49], "O187": [2.34, 1.36, 0.53], "Hf149": [1.0, 2.76, 0.11], "Hf177": [-0.38, -1.02, 2.79], "O250": [0.51, -2.34, -2.05], "Hf157": [0.54, -3.19, 0.02], "Hf170": [-0.14, -0.51, -3.2], "Hf172": [2.98, -0.02, -1.32], "Hf163": [-2.63, -2.08, -0.29], "Hf165": [-2.11, 2.38, 1.36], "O114": [-0.07, 2.88, 1.95], "O75": [-3.45, -0.51, 0.87], "O70": [0.75, -2.63, 2.43], "Hf144": [3.17, 1.07, 2.36], "O69": [3.29, -0.94, 2.62], "Hf153": [3.51, -2.26, 1.1], "O200": [4.46, -0.78, -0.1], "O184": [2.34, -3.9, 0.54], "O82": [-4.02, 2.35, 0.4], "Hf159": [-4.87, 0.47, -0.31], "O119": [-3.12, 2.3, 3.08], "Hf171": [-4.13, -0.71, 2.75], "O112": [-2.05, 4.4, 1.63], "Zn54": [2.39, -1.08, 4.45], "Hf151": [0.91, -3.63, 4.33], "O194": [4.99, -3.3, 0.1], "Hf180": [-2.85, 1.92, 5.1], "O255": [2.75, -3.08, 4.7], "O94": [-5.43, -2.11, 2.46], "O224": [4.05, -4.15, 2.62], "Hf152": [-5.17, 2.48, 3.1], "O99": [4.24, -1.07, 5.22], "Hf147": [4.73, -2.89, 4.22], "O229": [-4.44, -4.19, 3.52], "O202": [-4.4, -2.21, 5.17], "O242": [5.08, -4.28, 5.76]}}}, {"charge": "+1", "formation_energy_eV": {"HSE06": -0.34, "HISS": -0.91, "r²SCAN": 0.15}, "in_HSE06": {"net_spin_moment_mu_B": 0, "atoms": [{"atom": "In264", "bonds_angstrom": {"O262": 2.135, "O113": 2.245, "O115": 2.326, "Hf149": 2.905}, "bond_angles_degrees": [71.4, 75.8, 77.8, 109.5, 131.3, 157.0], "iao_charge": 0.42}, {"atom": "O119", "bonds_angstrom": {"Hf165": 2.019, "Hf152": 2.032, "Hf180": 2.133}, "bond_angles_degrees": [98.1, 128.9, 132.2], "iao_charge": -0.74, "iao_charge_in_the_clean_stack": -0.77}, {"atom": "Hf171", "bonds_angstrom": {"O94": 1.89, "O88": 2.038, "O75": 2.068, "O248": 2.101, "O247": 2.175}, "iao_charge": 1.5, "iao_charge_in_the_clean_stack": 1.5}, {"atom": "Hf149", "bonds_angstrom": {"O187": 1.995, "O219": 2.02, "O135": 2.023, "O114": 2.089, "O96": 2.119, "In264": 2.905}, "iao_charge": 1.49, "iao_charge_in_the_clean_stack": 1.6}, {"atom": "O262", "bonds_angstrom": {"Hf170": 2.045, "Hf172": 2.071, "In264": 2.135}, "bond_angles_degrees": [100.7, 101.9, 128.0], "iao_charge": -0.78, "iao_charge_in_the_clean_stack": -0.8}], "new_bonds_angstrom": {"O113–In264": 2.25, "O115–In264": 2.33, "Hf149–In264": 2.9, "O262–In264": 2.14}, "broken_bonds_angstrom": {"O119–Hf171": 2.97, "Hf149–O262": 3.01}, "largest_move_of_a_host_atom_angstrom": {"within 5 Å": 0.46, "beyond": 0.28}, "localised_orbitals": [{"eV": 2.11, "spin": "both", "filling": 1.0, "share_on_the_near_atoms": 0.87, "largest_shares": {"In264": 0.36, "O227": 0.1, "O96": 0.09, "O113": 0.07}}], "included_correction_for_periodic_images_eV": 0.04, "near_atoms_angstrom": {"In264": [0.0, 0.0, 0.0], "O262": [1.02, 0.42, -1.83], "O113": [-0.92, -1.89, 0.78], "O115": [1.81, -1.46, 0.0], "O239": [-1.76, -0.89, -1.78], "O187": [2.31, 1.31, 0.45], "O96": [-1.06, 2.56, -0.53], "Hf149": [0.96, 2.74, 0.09], "Hf177": [-0.24, -1.07, 2.71], "O227": [-1.23, 0.75, 2.68], "Hf172": [2.97, 0.0, -1.29], "O250": [0.49, -2.42, -2.11], "Hf170": [-0.15, -0.55, -3.2], "Hf165": [-2.01, 2.19, 1.37], "O75": [-3.16, -0.22, 0.85], "Hf157": [0.41, -3.29, -0.07], "Hf163": [-2.62, -2.03, -0.28], "O114": [-0.04, 2.8, 1.92], "O248": [-2.15, -1.74, 3.26], "O219": [2.07, 3.52, -1.41], "Hf171": [-3.81, -0.53, 2.79], "O135": [1.6, 4.42, 1.01], "O119": [-3.19, 2.36, 3.0], "O247": [-5.34, 0.76, 1.95], "O94": [-5.04, -1.95, 2.57], "O88": [-4.26, 0.59, 4.42], "Hf180": [-2.81, 2.08, 5.08], "Hf152": [-5.21, 2.55, 3.1]}}, "change of HSE06's formation energy in a cell of twice the area, eV": -0.02}], "charges_tried_and_not_held": {"r²SCAN": {"+2": "an electron lay in the stack's own empty states, wholly or in part", "0": "an electron lay in the stack's own empty states, wholly or in part"}}, "agreement_of_the_functionals": {"formation_energies_of_one_sign": "2 of 3"}, "run_times": ["r²SCAN relaxation in our DFT code, 11 runs (263 to 264 atoms): 108 to 921 s each on 16 vCPUs (AMD EPYC, AMD EPYC 9755, Intel Xeon, Intel Xeon 6975P-C).", "search of the defect's forms with the learned potential PET-MAD, 2 runs (264 atoms): 346 to 466 s each on 16 vCPUs (AMD EPYC).", "r²SCAN single point with a search for lower states in our DFT code, 3 runs (263 to 264 atoms): 173 to 387 s each on 32 vCPUs (AMD EPYC, Intel Xeon).", "r²SCAN rough single points on the proposed forms in our DFT code, 3 runs (264 atoms): 48 to 242 s each on 16 vCPUs (AMD EPYC).", "relaxations with a learned potential, and not DFT, 4 runs (264 atoms): 7 to 12 s each on one shared H100.", "r²SCAN relaxation in our DFT code, 2 runs (263 to 264 atoms): 16 to 17 s each on one H100.", "HSE06 relaxation in our DFT code, 2 runs (263 to 526 atoms): 42 to 44 s each on one H200.", "HSE06 single point with a search for lower states in our DFT code (263 atoms): 1,211 s on 32 vCPUs (AMD EPYC).", "HSE06 relaxation in our DFT code, 7 runs (264 to 527 atoms): 27 to 339 s each on one H100.", "HSE06 single point with a search for lower states in our DFT code, 5 runs (264 atoms): 64 to 123 s each on one H100.", "HISS single point with a search for lower states in our DFT code, 3 runs (264 atoms): 86 to 109 s each on one H100.", "HISS single point with a search for lower states in our DFT code (263 atoms): 1,617 s on 32 vCPUs (AMD EPYC).", "TASK single point with a search for lower states in our DFT code, 3 runs (264 atoms): 19 to 31 s each on one H100.", "TASK single point with a search for lower states in our DFT code (263 atoms): 174 s on 32 vCPUs (AMD EPYC)."]}